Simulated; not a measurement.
{"formula": "Cs2FeCrS4", "space_group": "Fddd", "property": "band gap and magnetic moments under pressure", "method": {"name": "r²SCAN+rVV10, from cells of slightly less and more volume with the shape and atoms relaxed, at 0 K", "program": "dft", "known_error": "In our tests of r²SCAN on nine mostly stiff crystals without moments, the gap's dE/d ln V was on average 1.0 eV from the measured one and its dE/dP 7 meV per GPa, though a soft crystal's error per GPa can be many times that, and those tests say nothing of a magnet's slopes."}, "notes": ["The remaining notes are on the crystal's structure and ground state.", "r²SCAN's large moments can open a gap in a chalcogenide or pnictide of Fe, Co or Ni that is really a metal, as FeSe is, though a real gap may also be over twice as wide.", "r²SCAN+rVV10 can choose the wrong magnetic order, or give one to a crystal that really has none."], "caution": "Some of these results are doubtful; see the notes after them.", "values": {"gap_slope_with_pressure_meV_per_GPa": -24.5, "gap_slope_with_log_volume_eV": 0.48, "least_direct_gap_slope_with_log_volume_eV": 0.94, "log_moment_slope_with_log_volume": 0.32, "hydrostatic_bulk_modulus_GPa": 19.7}, "structure": {"origin_choice": 2, "cell": {"a": 5.557, "b": 13.699, "c": 24.361}, "sites": [["Cs", "16g", 0.125, 0.125, 0.4483], ["Fe", "8a", 0.125, 0.125, 0.125], ["Cr", "8b", 0.125, 0.125, 0.625], ["S", "32h", 0.1177, 0.285, 0.9251]], "relaxed_in": "r²SCAN+rVV10", "starting_structure": "a calculated one from the Alexandria database"}, "ground_state": {"method": "r²SCAN+rVV10", "program": "dft", "energy_above_hull_meV_per_atom": 12, "band_gap_eV": 0.69, "magnetic_order": "antiferromagnetic", "kind_of_order_is_decided_in_this_method": false}, "notes_on_the_results": {"notes": ["With 2% less and more volume (steps of 0.02 in ln V), and the shape and atoms relaxed, in the same magnetic order, the pressure changes by +0.42 and −0.37 GPa, which is a bulk modulus of 19.7 GPa. Each 1% of volume changes a by 0.14%, b by 0.42% and c by 0.44%.", "The r²SCAN+rVV10 gap changes by −10 meV when squeezed and by +9 meV when stretched, so dE/d ln V is 0.48 eV and dE/dP is −24.5 meV per GPa.", "The least direct gap changes by −19 meV when squeezed and by +18 meV when stretched, so its dE/d ln V is 0.94 eV and its dE/dP is −47.5 meV per GPa.", "The integral of the spin density's size, which is 0.81 μB per atom, changes by −0.64% when squeezed and by +0.64% when stretched, so d ln m/d ln V is 0.32.", "A slope of under 1 eV in the volume is within the method's error, so even its sign is unsure.", "The remaining notes are on the crystal's structure and ground state.", "The magnetic order is undecided, since the lowest states are too close to rank with confidence.", "The gap depends on the order: in r²SCAN+rVV10 and on the same k-points, another state, with a net moment of 2.0 μB per formula unit, has a gap that is 0.08 eV narrower."]}, "run_times": {"this_property": ["r²SCAN+rVV10 relaxation in a fixed cell, 6 runs (16 atoms, 80 k-points, spin-polarised): from 12 s (1 step) to 74 s (3 steps) on 16 vCPUs, summing to 4.2 min.", "r²SCAN+rVV10 single point with band energies, 3 runs (16 atoms, 80 k-points, bands at 23 k-points, spin-polarised): 14 to 19 s each on 16 vCPUs (AMD EPYC), summing to 49 s.", "Together these used 80 vCPU-minutes."]}}